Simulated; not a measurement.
{"material": "Li(110) on W-ended WC(0001) (tungsten carbide structure)", "family": "metal films on conducting carbides and nitrides", "design": {"metal": "Li(110)", "substrate": "WC(0001):W"}, "interface": "Li(110) on W-ended WC(0001) (tungsten carbide structure)", "metal_structure": "bcc", "model": "A clean film on a clean face, at 0 K. It is strained to a common cell with at least six of its atoms to a layer, and never to a smaller one or a multiple of that, even where the two lattices match, so it usually meets the face at many different sites. The work of adhesion is the work to part them, or twice the metal's surface energy if that is less. The contact angle follows from it by the Young–Dupré equation.", "method": "r²SCAN+rVV10 with PAW at 450 eV, in the DFT code. The learned potential PET-MAD searched for the face's reconstruction and the film's placing, and DFT relaxed the lowest that it found, with the ceramic's lower half held and the film's outer layers rigid. There is no dipole correction. Each material's crystal and surface energy, and an insulator's band edges, were calculated once beforehand, and aren't among this design's timed runs.", "check_against_measurements": {"summary": "The work of adhesion was compared with published wetting, mostly read at second hand (Samsonov 1980, Xiao 1996, Nicholas 1998, Frage 2002, and others). Nearly all is of liquid drops, whose works were divided by 0.78, the median ratio of the liquids' measured tensions to the calculated surface energies. Only six pairs on these crystals were scored, too few for a verdict. Changes between Ag, Cu, Co and Ni on TiN were 0.89 J/m² off, against 1.68 for predicting none. The one change of substrate was 2.7 J/m² off, against a single doubtful angle for Co on ZrN, so the least change is supported only for a change of metal. On TiN and TiC, Ag, Cu, Co and Sn came out 0.5 to 1.2 J/m² too high. Pairs that reacted in the laboratory or were disputed were left out, though some are allowed here, such as Co on TiC. The angle was not scored, and the height is unchecked. Those six are all on the rock salt structure. Two that were found later, Cu on Mo₂C and Ag on Ti₂SnC, were missed by 0.1 and 0.2 J/m². The second was calculated to wet fully, so its value is just twice silver's surface energy. The other structures are unchecked, as are films of Sb, Bi and compounds.", "properties": {"work of adhesion": {"bar": "missed, with an error in a change of 1.30 J/m² where at most 0.45 was allowed, on 4 independent changes where 8 were needed", "least_change_taken_as_resolved": "1.5 J/m²"}}}, "work_of_adhesion_J_per_m2": 1.1, "work_to_part_J_per_m2": 2.18, "work_to_part_before_sides_relax_J_per_m2": 2.22, "work_to_part_by_PET_MAD_J_per_m2": 2.27, "given_back_as_sides_relax_J_per_m2": {"film": 0.03, "ceramic": 0.01}, "contact_angle_degrees": 0, "metal_surface_energy_J_per_m2": 0.55, "ceramic_surface_energy_mean_of_both_faces_J_per_m2": 5.39, "first_layer_above_highest_ceramic_atom_angstrom": 2.45, "first_layer_to_nearest_ceramic_atom": {"Li–W": {"least_angstrom": 2.88, "mean_angstrom": 2.89, "film_atoms": 10, "film_atoms_near_the_least": 10, "near_means_within_angstrom": 0.35}, "Li–C": {"least_angstrom": 3.82, "mean_angstrom": 3.94, "film_atoms": 10, "film_atoms_near_the_least": 10, "near_means_within_angstrom": 0.35}}, "in_the_top_angstrom_of_a_cell_of_the_bare_face": "1 W", "area_angstrom2": 87.8, "film_principal_strains": [0.0247, 0.004], "angle_as_laid_between_film_shortest_in_plane_bond_and_face_shortest_repeat_degrees": 4.7, "k_mesh": [5, 2, 1], "structure_relaxed_by_PET_MAD": {"cell_angstrom": [[4.36, 2.517, 0.0], [-8.72, 15.104, 0.0], [0.0, 0.0, 27.703]], "elements": ["W", "W", "W", "W", "W", "W", "W", "W", "W", "W", "W", "W", "C", "C", "C", "C", "C", "C", "C", "C", "C", "C", "C", "C", "W", "W", "W", "W", "W", "W", "W", "W", "W", "W", "W", "W", "C", "C", "C", "C", "C", "C", "C", "C", "C", "C", "C", "C", "W", "W", "W", "W", "W", "W", "W", "W", "W", "W", "W", "W", "C", "C", "C", "C", "C", "C", "C", "C", "C", "C", "C", "C", "Li", "Li", "Li", "Li", "Li", "Li", "Li", "Li", "Li", "Li", "Li", "Li", "Li", "Li", "Li", "Li", "Li", "Li", "Li", "Li", "Li", "Li", "Li", "Li", "Li", "Li", "Li", "Li", "Li", "Li", "Li", "Li", "Li", "Li", "Li", "Li", "Li", "Li", "Li", "Li"], "positions_angstrom": [[-7.274, 12.592, 12.274], [-5.843, 15.089, 12.28], [-5.782, 10.1, 12.289], [-4.345, 12.612, 12.28], [-4.315, 7.568, 12.292], [-2.866, 10.095, 12.294], [-2.884, 5.029, 12.276], [-1.412, 7.556, 12.286], [-1.485, 2.493, 12.286], [-0.005, 5.017, 12.275], [-0.044, -0.028, 12.291], [1.408, 2.487, 12.292], [-2.893, 13.427, 10.894], [-5.814, 13.419, 10.89], [-1.428, 10.921, 10.905], [-4.338, 10.918, 10.901], [0.017, 8.403, 10.899], [-2.882, 8.405, 10.904], [1.444, 5.872, 10.891], [-1.448, 5.881, 10.892], [2.882, 3.341, 10.898], [-0.02, 3.345, 10.894], [-4.375, 15.93, 10.892], [1.429, 0.823, 10.897], [-7.268, 12.585, 9.471], [-5.821, 15.1, 9.472], [-5.804, 10.073, 9.476], [-4.355, 12.588, 9.473], [-4.35, 7.559, 9.477], [-2.895, 10.075, 9.478], [-2.904, 5.037, 9.472], [-1.446, 7.557, 9.475], [-1.462, 2.512, 9.473], [-0.003, 5.033, 9.471], [-0.012, -0.006, 9.475], [1.442, 2.51, 9.475], [-2.907, 13.425, 8.089], [-5.813, 13.425, 8.089], [-1.453, 10.908, 8.089], [-4.36, 10.908, 8.089], [0.0, 8.391, 8.089], [-2.907, 8.391, 8.089], [1.453, 5.874, 8.089], [-1.453, 5.874, 8.089], [2.907, 3.356, 8.089], [0.0, 3.356, 8.089], [-4.36, 15.943, 8.089], [1.453, 0.839, 8.089], [-2.91, 15.105, 6.59], [-5.817, 15.105, 6.59], [-1.456, 12.587, 6.59], [-4.363, 12.587, 6.59], [-0.003, 10.07, 6.59], [-2.91, 10.07, 6.59], [1.45, 7.553, 6.59], [-1.456, 7.553, 6.59], [2.904, 5.036, 6.59], [-0.003, 5.036, 6.59], [4.357, 2.518, 6.59], [1.45, 2.518, 6.59], [-2.913, 13.426, 5.5], [-5.82, 13.426, 5.5], [-1.46, 10.909, 5.5], [-4.367, 10.909, 5.5], [-0.007, 8.392, 5.5], [-2.913, 8.392, 5.5], [1.447, 5.874, 5.5], [-1.46, 5.874, 5.5], [2.9, 3.357, 5.5], [-0.007, 3.357, 5.5], [-4.367, 15.944, 5.5], [1.447, 0.84, 5.5], [-1.276, 9.19, 14.668], [0.078, 11.855, 14.669], [-2.88, 12.042, 14.667], [-1.468, 14.808, 14.678], [-4.416, 15.291, 14.701], [-3.035, 18.189, 14.704], [-6.072, 18.434, 14.702], [-4.838, 21.173, 14.702], [-8.12, 21.442, 14.68], [1.776, 9.057, 14.67], [-0.307, 7.721, 17.282], [0.999, 10.462, 17.288], [-2.032, 10.677, 17.282], [-0.696, 13.418, 17.291], [-3.729, 13.684, 17.264], [-2.414, 16.492, 17.258], [-5.468, 16.776, 17.291], [-4.152, 19.533, 17.3], [-7.221, 19.792, 17.274], [-5.948, 22.576, 17.257], [-1.202, 9.15, 19.747], [0.106, 11.919, 19.747], [-2.946, 12.171, 19.747], [-1.638, 14.94, 19.747], [-4.69, 15.192, 19.747], [-3.382, 17.961, 19.747], [-6.434, 18.213, 19.747], [-5.126, 20.982, 19.747], [-8.178, 21.233, 19.747], [1.85, 8.899, 19.747], [-0.33, 7.64, 22.203], [0.978, 10.409, 22.203], [-2.074, 10.661, 22.203], [-0.766, 13.43, 22.203], [-3.818, 13.681, 22.203], [-2.51, 16.45, 22.203], [-5.562, 16.702, 22.203], [-4.254, 19.471, 22.203], [-7.306, 19.723, 22.203], [-5.998, 22.492, 22.203]]}, "structure_relaxed_by_DFT": {"cell_angstrom": [[4.36, 2.517, 0.0], [-8.72, 15.104, 0.0], [0.0, 0.0, 27.703]], "elements": ["W", "W", "W", "W", "W", "W", "W", "W", "W", "W", "W", "W", "C", "C", "C", "C", "C", "C", "C", "C", "C", "C", "C", "C", "W", "W", "W", "W", "W", "W", "W", "W", "W", "W", "W", "W", "C", "C", "C", "C", "C", "C", "C", "C", "C", "C", "C", "C", "W", "W", "W", "W", "W", "W", "W", "W", "W", "W", "W", "W", "C", "C", "C", "C", "C", "C", "C", "C", "C", "C", "C", "C", "Li", "Li", "Li", "Li", "Li", "Li", "Li", "Li", "Li", "Li", "Li", "Li", "Li", "Li", "Li", "Li", "Li", "Li", "Li", "Li", "Li", "Li", "Li", "Li", "Li", "Li", "Li", "Li", "Li", "Li", "Li", "Li", "Li", "Li", "Li", "Li", "Li", "Li", "Li", "Li"], "positions_angstrom": [[-7.278, 12.575, 12.264], [-5.845, 15.074, 12.276], [-5.781, 10.096, 12.272], [-4.348, 12.596, 12.263], [-4.314, 7.575, 12.278], [-2.861, 10.099, 12.279], [-2.903, 5.039, 12.262], [-1.421, 7.564, 12.268], [-1.499, 2.502, 12.28], [-0.026, 5.028, 12.268], [-0.046, -0.031, 12.285], [1.402, 2.491, 12.287], [-2.895, 13.426, 10.905], [-5.819, 13.417, 10.906], [-1.424, 10.925, 10.917], [-4.336, 10.918, 10.912], [0.015, 8.407, 10.909], [-2.88, 8.409, 10.916], [1.438, 5.87, 10.908], [-1.454, 5.881, 10.904], [2.877, 3.341, 10.92], [-0.025, 3.344, 10.915], [-4.381, 15.929, 10.912], [1.426, 0.822, 10.92], [-7.27, 12.586, 9.463], [-5.822, 15.101, 9.467], [-5.806, 10.073, 9.465], [-4.357, 12.588, 9.462], [-4.351, 7.559, 9.466], [-2.897, 10.075, 9.467], [-2.906, 5.036, 9.462], [-1.448, 7.557, 9.464], [-1.462, 2.511, 9.468], [-0.004, 5.031, 9.464], [-0.012, -0.005, 9.47], [1.442, 2.511, 9.47], [-2.907, 13.425, 8.089], [-5.813, 13.425, 8.089], [-1.453, 10.908, 8.089], [-4.36, 10.908, 8.089], [0.0, 8.391, 8.089], [-2.907, 8.391, 8.089], [1.453, 5.874, 8.089], [-1.453, 5.874, 8.089], [2.907, 3.356, 8.089], [0.0, 3.356, 8.089], [-4.36, 15.943, 8.089], [1.453, 0.839, 8.089], [-2.91, 15.105, 6.59], [-5.817, 15.105, 6.59], [-1.456, 12.587, 6.59], [-4.363, 12.587, 6.59], [-0.003, 10.07, 6.59], [-2.91, 10.07, 6.59], [1.45, 7.553, 6.59], [-1.456, 7.553, 6.59], [2.904, 5.036, 6.59], [-0.003, 5.036, 6.59], [4.357, 2.518, 6.59], [1.45, 2.518, 6.59], [-2.913, 13.426, 5.5], [-5.82, 13.426, 5.5], [-1.46, 10.909, 5.5], [-4.367, 10.909, 5.5], [-0.007, 8.392, 5.5], [-2.913, 8.392, 5.5], [1.447, 5.874, 5.5], [-1.46, 5.874, 5.5], [2.9, 3.357, 5.5], [-0.007, 3.357, 5.5], [-4.367, 15.944, 5.5], [1.447, 0.84, 5.5], [-1.199, 9.184, 14.724], [0.115, 11.914, 14.725], [-2.867, 12.172, 14.73], [-1.456, 15.078, 14.744], [-4.396, 15.496, 14.742], [-2.995, 18.249, 14.734], [-5.998, 18.436, 14.735], [-4.698, 21.115, 14.739], [-7.866, 21.316, 14.743], [1.923, 8.989, 14.733], [-0.257, 7.689, 17.256], [1.025, 10.456, 17.281], [-2.018, 10.69, 17.279], [-0.694, 13.464, 17.268], [-3.731, 13.749, 17.246], [-2.407, 16.545, 17.267], [-5.444, 16.798, 17.29], [-4.12, 19.538, 17.288], [-7.172, 19.77, 17.28], [-5.889, 22.537, 17.248], [-1.199, 9.153, 19.732], [0.109, 11.922, 19.732], [-2.943, 12.174, 19.732], [-1.635, 14.942, 19.732], [-4.687, 15.194, 19.732], [-3.379, 17.963, 19.732], [-6.431, 18.215, 19.732], [-5.123, 20.984, 19.732], [-8.175, 21.236, 19.732], [1.853, 8.901, 19.732], [-0.327, 7.642, 22.188], [0.981, 10.411, 22.188], [-2.071, 10.663, 22.188], [-0.763, 13.432, 22.188], [-3.815, 13.684, 22.188], [-2.507, 16.453, 22.188], [-5.559, 16.705, 22.188], [-4.251, 19.474, 22.188], [-7.303, 19.725, 22.188], [-5.995, 22.494, 22.188]]}, "work_of_adhesion_is_capped": "The calculated work to part is larger than the metal's own work of cohesion, so the work of adhesion is the latter. The work to part is the interface's, and a margin of under about 0.1 J/m² doesn't settle which would break first.", "run_times": ["search of a film's placings with PET-MAD (112 atoms): 74 s on 16 vCPUs (AMD EPYC).", "r²SCAN+rVV10 relaxation of a slab, 5 runs (40 to 112 atoms): 27 to 155 s each on 16 vCPUs (AMD EPYC, Intel Xeon)."]}